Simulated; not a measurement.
{"formula": "Pd3AuB", "space_group": "Amm2", "property": "plasma frequency and Fermi velocity", "method": {"name": "r²SCAN", "program": "The DFT code and BoltzTraP2 26.3.1", "known_error": "In our tests on 28 metals, its plasma frequencies missed the measured ones by 13% in the median and were mostly too high, most of all in the magnets Fe and FeSn, at 1.7 and 2.6 times the measured."}, "notes": ["BoltzTraP2 interpolated the bands from 448 irreducible k-points. The sums over the Fermi surface are at 300 K, without spin–orbit coupling. The plasma frequency is Drude's, unscreened. All electrons are taken to have one mean free path λ, which isn't calculated. Correlations that make electrons heavier are left out."], "values": {"plasma_frequency_eV": 6.07, "rms_fermi_velocity_1e5_m_per_s": 7.87, "resistivity_times_mean_free_path_1e-16_ohm_m2": 10.8, "lowest_plasma_frequency_eV": 5.85, "highest_plasma_frequency_eV": 6.23, "resistivity_times_mean_free_path_along_best_axis_1e-16_ohm_m2": 10.7, "resistivity_times_mean_free_path_along_worst_axis_1e-16_ohm_m2": 10.9}, "structure": {"cell": {"a": 3.104, "b": 5.723, "c": 7.983}, "sites": [["Pd", "2a", 0, 0, 0], ["Pd", "4e", 0.5, 0.2527, 0.2362], ["Au", "2a", 0, 0, 0.471], ["B", "2a", 0, 0, 0.748]], "relaxed_in": "r²SCAN", "starting_structure": "a calculated one from the Alexandria database"}, "ground_state": {"method": "r²SCAN", "program": "dft", "energy_above_hull_meV_per_atom": 59, "magnetic_order": "none"}, "notes_on_the_results": {"notes": ["The plasma frequency is 6.23 eV along b, 6.13 along c and 5.85 along a, with a root mean square of 6.07. On their own k-mesh, these sums have 0.32 states per eV and atom at the Fermi level.", "The resistivity times λ is 10.7 × 10⁻¹⁶ Ω m² along c, 10.9 along b and 10.9 along a, with a harmonic mean of 10.8."]}, "run_times": {"this_property": ["r²SCAN single point with band energies, 3 runs (5 atoms, 640 k-points): from 25 s (bands at 176 k-points) to 40 s (bands at 320 k-points) on 4 vCPUs, summing to 95 s.", "BoltzTraP2, band interpolation and Boltzmann transport, 2 runs (5 atoms, 4 bands): 10 s (448 irreducible k-points) and 11 s (176 irreducible k-points) on 4 vCPUs (AMD EPYC).", "Together these used 7.7 vCPU-minutes."]}}